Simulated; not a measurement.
{"formula": "K3Na3Nb8O15(PO4)5", "space_group": "R32", "property": "magnetic ground state among collinear orders", "method": {"name": "r²SCAN", "program": "dft", "known_error": "On insulators without a U in our tests, it told rightly whether a magnet has a net moment or is an antiferromagnet in 124 of 135, missed measured ordered moments by 0.4 μB on average, and gave an order to 9 of 22 that really have none. Its competing phases and elements may have used any of our builds. Put on one zero, their energies agreed within 0.13 meV per atom in nine of ten, but about one magnetic run in fifty ended in another state."}, "notes": ["The moments are spins alone, and a site's is that within a sphere whose radius is about 0.4 of its atom's shortest bond.", "A label such as Nb2 counts that element's sites, in the structure's order."], "caution": "Some of these results are doubtful; see the notes after them.", "structure": {"cell": {"a": 9.008, "c": 30.384}, "sites": [["K", "9d", 0.5894, 0, 0], ["Na", "9e", 0.7851, 0, 0.5], ["Nb", "6c", 0, 0, 0.2345], ["Nb", "18f", 0.0058, 0.24, 0.0633], ["P", "6c", 0, 0, 0.4073], ["P", "9e", 0.4435, 0, 0.5], ["O", "6c", 0, 0, 0.4566], ["O", "9d", 0.2357, 0, 0], ["O", "18f", 0.0035, 0.1815, 0.2663], ["O", "18f", 0.0104, 0.8287, 0.9316], ["O", "18f", 0.0313, 0.2852, 0.1313], ["O", "18f", 0.0546, 0.856, 0.8117], ["O", "18f", 0.0495, 0.1773, 0.6122]], "relaxed_in": "r²SCAN", "starting_structure": "a measured one from the Crystallography Open Database"}, "values": {"magnetic_order": "ferromagnetic", "kind_of_order_is_decided_in_this_method": false, "net_moment_μB_per_formula_unit": 1.0, "magnetisation_T": 0.016, "site_moments_μB": {"Nb2": 0.08}, "list_of_orders": [{"order": "parallel spins", "energy_meV_per_magnetic_atom": 0}, {"order": "no moments", "energy_meV_per_magnetic_atom": 9.4}]}, "ground_state": {"method": "r²SCAN", "program": "dft", "energy_above_hull_meV_per_atom": 0}, "notes_on_the_results": {"notes": ["By their coarse meshes of k-points, the list's energies can be several meV off.", "The magnetic order is undecided, since no order with opposed spins was tried. The values are for parallel spins. The pairs that O bridges at over 140° are Nb–O–Nb at 3.70 Å (147°) and 3.85 Å (179°).", "This is the lowest state found from two collinear starts. The list's distances and energies, per magnetic atom, are from rougher runs with fewer k-points, on the structure relaxed from parallel spins. With the two compared states relaxed and with the full k-points, the best other state lies 8.9 meV per magnetic atom higher. The atoms that count as magnetic here are 3/4 of the Nb.", "In r²SCAN, a gap as narrow as this crystal's is often half the real one, or less."]}}